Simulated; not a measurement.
{"reaction": "[TiO(H₂O)₅]²⁺ + C₉H₇NO ⇌ [TiO(C₉H₇NO)(H₂O)₄]²⁺ + H₂O", "what": "Exchange of hydroxide, oxide or water for C₉H₇NO, to give Ti(IV) with 1 × 8-hydroxyquinolinate, at a net charge of +2", "ligand": {"name": "8-hydroxyquinolinate", "as_a_neutral_molecule": "C₉H₇NO", "SMILES_without_its_movable_protons,_and_with_its_donors_numbered": "[O-:1]c1cccc2ccc[n:2]c12"}, "about": "An equilibrium in water at 25 °C and infinite dilution, of the sort that decides what wet etches, cleans and polishes dissolve and keep in solution. A complex here has one central atom, and is given in its lowest form found, with whatever number of bound waters that has. Ions and ligands are crossed to fill series, so many of these species would really precipitate, polymerise or react further, or form too slowly to be seen, and none of that is considered.", "series": ["Exchange of hydroxide, oxide or water for C₉H₇NO, to give M(IV) with 1 × 8-hydroxyquinolinate, at a net charge of +2", "Exchange of hydroxide, oxide or water for L, with a charge of 0, to give Ti(IV) with 1 × L, at a net charge of +2", "Exchange of hydroxide, oxide or water for C₉H₇NO, to give Ti(IV) with n × 8-hydroxyquinolinate, at a net charge of +2", "Exchange of hydroxide, oxide or water for C₉H₇NO, to give Ti(IV) with 1 × 8-hydroxyquinolinate, at a net charge of q"], "method": {"solvent": "There are two models of the water, both inside a continuum. The fuller one gives each solute 12 explicit outer waters, beyond any that are bound to its centre. The other has no outer waters. The continuum has no hydrogen bonds, and hydrates small or highly charged ions too weakly, so without outer waters a reaction that neutralises charge is often too favourable by many powers of ten.", "structures": "The learned potential OrbMol-v2, with a cheap continuum and corrections from DFT, searched the number of bound waters, the donors, the protons' places, the shape and the conformation. The lowest forms were then relaxed in B3LYP-D4 by PySCF, in C-PCM water with SMD's radii, with def2-SVP on H to F, def2-TZVP on heavier atoms (less the main groups' f functions), and diffuse functions on N, chalcogens and halogens. They were ranked by their free energy in ωB97M-V, the main method, less 8 kJ/mol for each bound water, which is our estimate of its gain from outer waters. The lowest was given outer waters, as were any close second and any likely form with one or two more bound waters, which may last only among outer ones. The lowest of those was then taken, by that method and the potential's vibrations, or by DFT's own where those were in doubt. It's used in every method. The model with no outer waters uses the form from which that cluster was begun, which needn't be its own lowest. Except under its clusters, a species is described below as it is with no outer waters.", "outer_waters": "The learned potential searched about 250 arrangements of the outer waters on that form, and B3LYP-D4 relaxed the whole of the likeliest cluster in which the solute keeps its protons and ligands. Its vibrations are from one-sided differences of DFT's forces, less the potential's estimate of their anharmonic error. A solute X has the chemical potential of X(H₂O)₁₂, less that of (H₂O)₁₂ at a twelfth of the liquid's concentration. One minimum so stands for the liquid's many arrangements. Bound waters may come off as it relaxes, which leaves more than 12 outer ones, and those further ones are subtracted at water's own chemical potential. The solute's conformation isn't searched again among the waters, so it may keep an inner hydrogen bond that they would really open. A free ligand, or an ion with only water's ligands, usually has the mean of two or three independent searches. Any CCSD(T) value with outer waters is ωB97M-V's, plus what CCSD(T) changes in the reaction without them, in which each proton is for this counted as H₃O⁺ less H₂O. There is none if a species has another form among the waters.", "free_energies": "All methods share the terms for nuclear motion: a rigid rotor with B3LYP-D4's unscaled harmonic vibrations, from differences of its forces, with Grimme's free-rotor entropy for modes under about 100 cm⁻¹. Small imaginary wavenumbers, which waters' nearly free turns often give, count as real. The terms include the spin's multiplicity and the symmetry number, which for a complex and its clusters is that of its donors on the nearest ideal polyhedron, halved if it's chiral and its ligand isn't. A linear complex has the whole molecule's, if that is larger. Other forms, conformers and orbital degeneracy aren't counted. Solutes are at 1 mol/L, and water is the pure liquid.", "stand_ins": "So it searched again, with a closed-shell element standing in for the centre, for the outer waters of [TiO(H₂O)₅]²⁺, and for the outer waters of [TiO(C₉H₇NO)(H₂O)₄]²⁺. DFT relaxed both results with the real element, and the second was taken if it was clearly lower or a new form.", "energies": "Final energies are single points by PySCF, in the def2-TZVPD basis with density fitting, in SMD's continuum of water at 25 °C, with SMD18's radii for Br and I and at least 2 Å for each metal. Elements past Kr have def2's scalar-relativistic core potentials, and there is no other relativity, no spin–orbit coupling and no counterpoise correction. The second continuum is C-PCM, with 1.2 times the van der Waals radii (1.32 Å for H, and at least 2.4 Å for metals) and no surface tensions. The values in a vacuum are on the same structures. There most ions with two or more negative charges don't bind their last electrons, which only the basis holds in.", "water": "With outer waters, a water molecule's chemical potential is the step from (H₂O)₁₂ to (H₂O)₁₃, by the means of about 16 searches of each. Without them, it's that of one molecule in the continuum, at 55.34 mol/L.", "properties": "Charges, spins and Wiberg's bond orders are of ωB97M-V's orbitals in SMD, in intrinsic atomic orbitals that are built on the free atoms' Hartree–Fock orbitals. The frontier levels are that calculation's too, where the lowest empty one is often a diffuse state, and the dipole is about the centre of mass.", "tests": "Of 464 species that were searched again with twice the starts, 13 came out over 14 kJ/mol lower with outer waters, which is 2.5 powers of ten in a constant, and 13 as much higher. The largest fall was 25 kJ/mol. Of 925 searches of outer waters on ions that had several, 1 ended over 25 kJ/mol above their middle one, or the lower of two. Such a stray is left out, but wouldn't be noticed in a complex with a ligand, which nearly always has only one. In 189 reactions with no outer waters, ωB97M-V/def2-QZVPPD was 2.9 kJ/mol from the main method on average (4.2% of their free energies' mean size). In 189 reactions with no outer waters, ωB97M-V by Psi4 was 0.9 kJ/mol from the main method on average (1.3% of their free energies' mean size).", "runs": "The runs below include those on rival forms, whose warnings needn't apply to the forms that are used."}, "results": [{"model": "with 12 outer waters", "equation": "[TiO(H₂O)₅]²⁺ + C₉H₇NO ⇌ [TiO(C₉H₇NO)(H₂O)₄]²⁺ + H₂O", "known_error": "We found too few measured constants of this sort to check it. As a rough guide, this is the check of our binding constants. Against 553 binding constants that were measured, or follow from measured constants, ωB97M-V's values with 12 outer waters were 2.5 powers of ten off on average (50% of their mean size), with a mean error of +1.8.", "scatter": "Independent searches of one solute's outer waters scatter by about 6 kJ/mol, which here is a standard deviation of about 1.4 in the value.", "log₁₀ K of exchange": {"ωB97M-V": 7.4, "PBE0-D3(BJ)": 7.5, "r²SCAN-D4": 8.3}, "agreement": "The 3 methods agree in sign, and span 0.9, or 12% of ωB97M-V's value. They share the structures and the model of the water, whose errors aren't in that spread."}, {"model": "with no outer waters", "equation": "[TiO(H₂O)₅]²⁺ + C₉H₇NO ⇌ [TiO(C₉H₇NO)(H₂O)₄]²⁺ + H₂O", "known_error": "We found too few measured constants of this sort to check it. As a rough guide, this is the check of our binding constants. Against 553 binding constants that were measured, or follow from measured constants, ωB97M-V's values with no outer waters were 9.3 powers of ten off on average (185% of their mean size), with a mean error of +9.3.", "log₁₀ K of exchange": {"ωB97M-V": 3.1, "PBE0-D3(BJ)": 5.5, "r²SCAN-D4": 6.0, "LC-ωPBE-D3(BJ)": 4.1}, "agreement": "The 4 methods agree in sign, and span 2.9, or 94% of ωB97M-V's value. They share the structures and the model of the water, whose errors aren't in that spread.", "in_another_continuum": {"ωB97M-V in C-PCM": 4.9}}], "free_energy's_parts_kJ_per_mol": {"ωB97M-V energy in a vacuum": -147.4, "ωB97M-V SMD solvation": 100.9, "B3LYP-D4 nuclear motion, with spin and symmetry": 28.9, "total with no outer waters": -17.7, "ωB97M-V change to the model with outer waters": -24.3, "total with 12 outer waters": -42.0}, "species": [{"species": "[TiO(H₂O)₅]²⁺", "spin": "singlet", "coordination_number": 6, "shape": "octahedral", "opposite_each_other": ["H₂O and H₂O", "H₂O and H₂O", "H₂O and O"], "bonds_to_the_centre": [{"donor": "O", "B3LYP-D4_lengths_Å": [1.616], "ωB97M-V_bond_orders": [2.12]}, {"donor": "H₂O", "B3LYP-D4_lengths_Å": [2.069, 2.074, 2.078, 2.078, 2.309], "ωB97M-V_bond_orders": [0.4, 0.4, 0.39, 0.39, 0.18]}], "ωB97M-V_charges_e": {"Ti": 1.46, "H₂O, on average": 0.22, "O": -0.54}, "most_positive_proton": {"on": "O", "ωB97M-V_charge_e": 0.457, "B3LYP-D4_bond_length_Å": 0.972}, "ωB97M-V_levels_eV": {"highest filled": -12.238, "lowest empty": -0.121}, "ωB97M-V_dipole_D": 10.23, "ωB97M-V_SMD_solvation_energy_kJ_per_mol": -983.9, "B3LYP-D4_zero_point_energy_kJ_per_mol": 331.2, "symmetry_number": 4, "searched": {"relaxations by the learned potential": 264, "constitutions ranked by DFT": 16, "forms that DFT began to relax": 6}, "other_forms": [{"form": "[Ti(OH)₂(H₂O)₄]²⁺", "spin": "singlet", "shape": "octahedral", "donors": {"H₂O": 4, "OH": 2}, "free_energy_above_it_with_no_outer_waters_kJ_per_mol": {"ωB97M-V": 10.5, "PBE0-D3(BJ)": 5.5, "r²SCAN-D4": -2.2, "LC-ωPBE-D3(BJ)": 15.5}}, {"form": "[TiO(H₂O)₆]²⁺", "spin": "singlet", "shape": "pentagonal bipyramidal", "donors": {"O": 1, "H₂O": 6}, "free_energy_above_it_with_no_outer_waters_kJ_per_mol": {"ωB97M-V": 32.3, "PBE0-D3(BJ)": 35.7, "r²SCAN-D4": 27.1, "LC-ωPBE-D3(BJ)": 39.4}}], "forms_compared_with_outer_waters": {"about": "Each is from its own search, and as DFT left it. Their free energies are by ωB97M-V and the learned potential's vibrations, and are unsure by about 10 kJ/mol. ", "forms": [{"form": "[TiO(H₂O)₅]²⁺", "spin": "singlet", "shape": "octahedral", "donors": {"H₂O": 5, "O": 1}, "free_energy_kJ_per_mol": 0}, {"form": "[Ti(OH)₂(H₂O)₄]²⁺", "spin": "singlet", "shape": "octahedral", "donors": {"H₂O": 4, "OH": 2}, "free_energy_kJ_per_mol": 2}, {"form": "[TiO(H₂O)₆]²⁺", "spin": "singlet", "shape": "pentagonal bipyramidal", "donors": {"H₂O": 6, "O": 1}, "free_energy_kJ_per_mol": 41}]}, "its_clusters_with_outer_waters": [{"hydrogen_bonds_given_to_the_outer_waters": 9, "hydrogen_bonds_taken_from_them": 2, "ωB97M-V_charge_on_them_e": 0.73, "B3LYP-D4_bonds_to_the_centre_Å": {"O": [1.625], "H₂O": [2.032, 2.038, 2.077, 2.08, 2.508]}, "ωB97M-V_chemical_potential_less_that_with_no_outer_waters_kJ_per_mol": -43.9}, {"hydrogen_bonds_given_to_the_outer_waters": 10, "hydrogen_bonds_taken_from_them": 2, "ωB97M-V_charge_on_them_e": 0.79, "B3LYP-D4_bonds_to_the_centre_Å": {"O": [1.629], "H₂O": [2.034, 2.04, 2.065, 2.065, 2.54]}, "ωB97M-V_chemical_potential_less_that_with_no_outer_waters_kJ_per_mol": -38.7}]}, {"species": "C₉H₇NO", "spin": "singlet", "the_ligands'_movable_protons_are_on": {"phenolic O": 1}, "most_positive_proton": {"on": "O", "ωB97M-V_charge_e": 0.407, "B3LYP-D4_bond_length_Å": 0.98}, "ωB97M-V_most_negative_donor's_charge_e": -0.56, "ωB97M-V_levels_eV": {"highest filled": -8.234, "lowest empty": 0.318}, "ωB97M-V_dipole_D": 4.21, "ωB97M-V_SMD_solvation_energy_kJ_per_mol": -22.0, "B3LYP-D4_zero_point_energy_kJ_per_mol": 367.7, "symmetry_number": 1, "searched": {"relaxations by the learned potential": 132, "constitutions ranked by DFT": 2, "forms that DFT began to relax": 4}, "its_clusters_with_outer_waters": [{"hydrogen_bonds_given_to_the_outer_waters": 1, "hydrogen_bonds_taken_from_them": 3, "ωB97M-V_charge_on_them_e": -0.1, "ωB97M-V_chemical_potential_less_that_with_no_outer_waters_kJ_per_mol": 27.9}, {"hydrogen_bonds_given_to_the_outer_waters": 1, "hydrogen_bonds_taken_from_them": 4, "ωB97M-V_charge_on_them_e": -0.1, "ωB97M-V_chemical_potential_less_that_with_no_outer_waters_kJ_per_mol": 25.1}, {"hydrogen_bonds_given_to_the_outer_waters": 1, "hydrogen_bonds_taken_from_them": 3, "ωB97M-V_charge_on_them_e": -0.1, "ωB97M-V_chemical_potential_less_that_with_no_outer_waters_kJ_per_mol": 20.0}]}, {"species": "[TiO(C₉H₇NO)(H₂O)₄]²⁺", "spin": "singlet", "coordination_number": 6, "shape": "distorted octahedral", "opposite_each_other": ["H₂O and H₂O", "H₂O and O", "H₂O and phenolic O of C₉H₇NO"], "bonds_to_the_centre": [{"donor": "phenolic O of C₉H₇NO", "B3LYP-D4_lengths_Å": [1.853], "ωB97M-V_bond_orders": [0.78]}, {"donor": "O", "B3LYP-D4_lengths_Å": [1.635], "ωB97M-V_bond_orders": [2.0]}, {"donor": "H₂O", "B3LYP-D4_lengths_Å": [2.111, 2.112, 2.146, 2.503], "ωB97M-V_bond_orders": [0.36, 0.35, 0.32, 0.12]}], "ωB97M-V_charges_e": {"Ti": 1.4, "C₉H₇NO": 0.47, "H₂O, on average": 0.19, "O": -0.62}, "the_ligands'_movable_protons_are_on": {"ring N": 1}, "most_positive_proton": {"on": "O", "ωB97M-V_charge_e": 0.449, "B3LYP-D4_bond_length_Å": 0.972}, "ωB97M-V_levels_eV": {"highest filled": -8.619, "lowest empty": -0.671}, "ωB97M-V_dipole_D": 20.93, "ωB97M-V_SMD_solvation_energy_kJ_per_mol": -874.2, "B3LYP-D4_zero_point_energy_kJ_per_mol": 645.6, "symmetry_number": 1, "searched": {"relaxations by the learned potential": 176, "constitutions ranked by DFT": 29, "forms that DFT began to relax": 9}, "other_forms": [{"form": "[Ti(C₉H₇NO)(OH)₂(H₂O)₃]²⁺", "spin": "singlet", "shape": "octahedral", "donors": {"phenolic O of C₉H₇NO": 1, "OH": 2, "H₂O": 3}, "the_ligands'_movable_protons_are_on": {"ring N": 1}, "free_energy_above_it_with_no_outer_waters_kJ_per_mol": {"ωB97M-V": -11.4, "PBE0-D3(BJ)": -12.2, "r²SCAN-D4": -16.9, "LC-ωPBE-D3(BJ)": -6.6}}, {"form": "[TiO(C₉H₇NO)(H₂O)₃]²⁺", "spin": "singlet", "shape": "trigonal bipyramidal", "donors": {"phenolic O of C₉H₇NO": 1, "H₂O": 3, "O": 1}, "the_ligands'_movable_protons_are_on": {"ring N": 1}, "free_energy_above_it_with_no_outer_waters_kJ_per_mol": {"ωB97M-V": 2.1, "PBE0-D3(BJ)": 2.0, "r²SCAN-D4": 6.1, "LC-ωPBE-D3(BJ)": -1.3}}], "B3LYP-D4_harmonic_wavenumbers_cm⁻¹": "26 28 67 87 108 130 136 145 150 175 176 187 194 210 218 223 236 246 281 298 300 306 316 360 361 395 404 418 434 445 463 476 481 530 560 603 611 640 642 655 666 776 778 802 814 867 921 936 950 976 1022 1034 1050 1065 1081 1125 1147 1188 1230 1249 1320 1347 1388 1435 1442 1495 1508 1575 1578 1580 1587 1598 1637 1644 1682 3193 3196 3207 3208 3214 3234 3244 3734 3734 3746 3752 3809 3810 3823 3828", "B3LYP-D4_atoms_Å": "Ti 0.000 0.000 0.000; O -1.367 0.442 -1.170; C -2.324 0.805 -2.003; C -3.604 1.153 -1.587; C -4.595 1.534 -2.520; C -4.329 1.576 -3.875; C -3.036 1.229 -4.345; C -2.674 1.245 -5.717; C -1.395 0.896 -6.115; C -0.457 0.527 -5.141; N -0.793 0.513 -3.854; C -2.040 0.846 -3.402; H -3.831 1.124 -0.519; H -5.588 1.801 -2.152; H -5.093 1.869 -4.596; H -3.423 1.538 -6.455; H -1.101 0.903 -7.164; H 0.568 0.241 -5.378; O -0.312 -2.058 -0.361; O 0.789 1.954 -0.137; O 1.942 -0.596 0.691; O -0.611 0.091 1.513; O 1.323 -0.249 -2.110; H -0.068 0.236 -3.162; H 0.087 -2.706 0.242; H -0.174 -2.393 -1.263; H 1.168 2.243 -0.984; H 1.390 2.266 0.560; H 2.214 -0.320 1.582; H 2.718 -0.501 0.115; H 1.653 -1.142 -2.301; H 2.093 0.335 -2.212", "forms_compared_with_outer_waters": {"about": "Each is from its own search, and as DFT left it. Their free energies are by ωB97M-V and the learned potential's vibrations, and are unsure by about 10 kJ/mol. ", "forms": [{"form": "[TiO(C₉H₇NO)(H₂O)₄]²⁺", "spin": "singlet", "shape": "octahedral", "donors": {"phenolic O of C₉H₇NO": 1, "H₂O": 4, "O": 1}, "the_ligands'_movable_protons_are_on": {"ring N": 1}, "free_energy_kJ_per_mol": 0}, {"form": "[Ti(C₉H₇NO)(OH)₂(H₂O)₃]²⁺", "spin": "singlet", "shape": "octahedral", "donors": {"phenolic O of C₉H₇NO": 1, "OH": 2, "H₂O": 3}, "the_ligands'_movable_protons_are_on": {"ring N": 1}, "free_energy_kJ_per_mol": 8}]}, "its_clusters_with_outer_waters": [{"hydrogen_bonds_given_to_the_outer_waters": 8, "hydrogen_bonds_taken_from_them": 3, "ωB97M-V_charge_on_them_e": 0.52, "B3LYP-D4_bonds_to_the_centre_Å": {"phenolic O of C₉H₇NO": [1.889], "O": [1.668], "H₂O": [2.036, 2.063, 2.096, 2.565]}, "ωB97M-V_chemical_potential_less_that_with_no_outer_waters_kJ_per_mol": -50.3}], "the_first_cluster's_B3LYP-D4_atoms_Å": "Ti 0.000 0.000 0.000; O -1.588 -0.169 -1.009; C -2.567 0.479 -1.621; C -3.792 0.742 -1.017; C -4.823 1.412 -1.715; C -4.652 1.832 -3.020; C -3.418 1.591 -3.675; C -3.156 1.986 -5.012; C -1.934 1.721 -5.602; C -0.950 1.059 -4.854; N -1.189 0.691 -3.600; C -2.379 0.918 -2.967; H -3.944 0.413 0.012; H -5.770 1.595 -1.203; H -5.447 2.347 -3.561; H -3.940 2.504 -5.570; H -1.717 2.016 -6.629; H 0.039 0.822 -5.248; O 0.142 -2.021 0.206; O 0.084 1.978 -0.686; O 2.033 0.154 0.319; O -0.519 0.349 1.546; O 0.953 -0.493 -2.330; H -0.413 0.222 -3.078; H 0.615 -2.433 1.003; H 0.280 -2.574 -0.610; H 0.823 2.381 -1.221; H -0.176 2.619 0.024; H 2.463 0.243 1.214; H 2.670 0.385 -0.406; H 0.922 -1.470 -2.436; H 1.888 -0.205 -2.402; O 1.303 -2.965 2.328; H 2.278 -2.857 2.212; H 1.060 -2.257 2.966; O 3.082 0.159 2.749; H 2.279 -0.038 3.295; H 3.498 0.945 3.134; O 0.699 -0.645 3.754; H 0.253 -0.463 4.594; H 0.150 -0.230 3.044; O 3.349 0.772 -1.919; H 4.288 0.743 -2.153; H 3.025 1.688 -2.107; O -2.358 -2.934 -2.603; H -2.750 -2.802 -1.703; H -2.540 -2.109 -3.079; O -2.841 -1.157 2.049; H -2.033 -0.613 1.917; H -2.654 -1.691 2.836; O 1.994 3.092 -2.175; H 1.594 3.378 -3.038; H 2.371 3.894 -1.780; O 0.289 -3.138 -2.196; H -0.684 -3.139 -2.416; H 0.640 -4.006 -2.445; O 0.852 3.881 -4.504; H -0.116 3.873 -4.438; H 1.048 3.281 -5.241; O 4.010 -2.382 2.100; H 4.308 -2.363 1.178; H 3.848 -1.440 2.333; O -0.863 3.162 1.552; H -0.232 3.636 2.116; H -0.826 2.231 1.857; O -3.511 -2.752 -0.117; H -3.576 -3.644 0.254; H -3.218 -2.184 0.636"}], "run_times": ["a search by a learned potential (OrbMol-v2, with a cheap continuum), with single points by B3LYP-D4 in C-PCM water in PySCF, 3 runs (3 to 20 atoms): 18 to 167 s each on 8 vCPUs (AMD EPYC, Intel Xeon).", "relaxation of the likeliest forms by B3LYP-D4 in C-PCM water, in PySCF, 3 runs (17 to 20 atoms): 138 to 337 s each on 8 vCPUs (AMD EPYC).", "a search by a learned potential (OrbMol-v2, with a cheap continuum), with single points and forces by B3LYP-D4 in C-PCM water in PySCF, 2 runs (20 to 35 atoms): 174 to 2,140 s each on 8 vCPUs (AMD EPYC, Intel Xeon).", "relaxation of the likeliest forms by B3LYP-D4 in C-PCM water, in PySCF (3 atoms): 17 s on 4 vCPUs (AMD EPYC).", "vibrations by B3LYP-D4 in C-PCM water, in PySCF (3 atoms): 5 s on 4 vCPUs (AMD EPYC).", "def2-TZVPD single points in PySCF, in four functionals in SMD water, and in ωB97M-V also in C-PCM and a vacuum, 8 runs (3 to 20 atoms): 11 to 858 s each on 4 vCPUs (AMD EPYC).", "vibrations by B3LYP-D4 in C-PCM water, in PySCF, 6 runs (17 to 29 atoms): 204 to 1,450 s each on 16 vCPUs (AMD EPYC, Intel Xeon).", "a search for forms with more bound waters by a learned potential (OrbMol-v2, with a cheap continuum), with single points by B3LYP-D4 in C-PCM water in PySCF, 2 runs (20 to 35 atoms): 55 to 202 s each on 8 vCPUs (AMD EPYC, Intel Xeon).", "a search of outer waters by a learned potential (OrbMol-v2, with a cheap continuum), 11 runs (53 to 68 atoms): 679 to 1,691 s each on 32 vCPUs (AMD EPYC, Intel Xeon).", "relaxation with outer waters by B3LYP-D4 in C-PCM water, in PySCF, 15 runs (53 to 56 atoms): 560 to 1,693 s each on 16 vCPUs (AMD EPYC, Intel Xeon).", "a search of outer waters by a learned potential (OrbMol-v2, with a cheap continuum), with a closed-shell stand-in for the centre, 8 runs (53 to 68 atoms): 1,383 to 2,777 s each on 32 vCPUs (AMD EPYC, Intel Xeon).", "def2-TZVPD single points in PySCF, in three functionals in SMD water, 6 runs (53 to 56 atoms): 1,061 to 1,744 s each on 16 vCPUs (AMD EPYC, Intel Xeon).", "vibrations with outer waters by B3LYP-D4 in C-PCM water, in PySCF, 14 runs (53 to 68 atoms): 1,415 to 6,586 s each on 32 vCPUs (AMD EPYC, Intel Xeon).", "def2-TZVPD single points in PySCF, in three functionals in SMD water, 3 runs (54 atoms): 693 to 949 s each on 32 vCPUs (AMD EPYC).", "relaxation of the likeliest forms by B3LYP-D4 in C-PCM water, in PySCF, 2 runs (29 to 35 atoms): 295 to 1,734 s each on 16 vCPUs (AMD EPYC, Intel Xeon).", "def2-TZVPD single points in PySCF, in four functionals in SMD water, and in ωB97M-V also in C-PCM and a vacuum, 4 runs (29 to 32 atoms): 1,587 to 1,701 s each on 8 vCPUs (AMD EPYC).", "vibrations by B3LYP-D4 in C-PCM water, in PySCF, 2 runs (32 atoms): 1,024 to 1,180 s each on 32 vCPUs (AMD EPYC, Intel Xeon).", "relaxation with outer waters by B3LYP-D4 in C-PCM water, in PySCF, 4 runs (68 atoms): 1,155 to 2,133 s each on 32 vCPUs (AMD EPYC, Intel Xeon).", "def2-TZVPD single points in PySCF, in three functionals in SMD water, 2 runs (68 atoms): 1,273 to 1,859 s each on 60 vCPUs (AMD EPYC, Intel Xeon)."]}